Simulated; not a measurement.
{"material": "amorphous Hf₇₉Zr₁₁Lu₁₀ oxide", "nominal_atomic_percent": {"Hf": 26.78, "Lu": 3.39, "O": 66.1, "Zr": 3.73}, "how_its_cells_were_made": "The learned potential PET-MAD-S 1.6 cooled 6 melts of about 100 atoms (starting temperature 4200 to 4500 K) at 98 to 290 K/ps, with its pressure corrected to DFT's, to 45% of their starting temperature, and then to 300 K in a few ps. VASP, in r²SCAN+rVV10 without spin, then relaxed each glass's atoms and volume at 0 K. Springs kept the hot anions from pairing. So fast a quench leaves more disorder than a real glass has, and the composition may really crystallise or unmix.", "cell": "Number 4 of 5. One cell's values scatter about the glass's.", "atoms_in_the_cell": {"Hf": 27, "Lu": 4, "O": 66, "Zr": 3}, "structure": {"method": "A learned potential's quench, last relaxed in r²SCAN+rVV10 by our DFT code.", "cubic_cell_side_angstrom": 10.811, "positions_angstrom": {"Hf": [[10.19, 9.24, 7.15], [1.69, 7.2, 4.84], [10.75, 3.74, 9.37], [0.78, 0.17, 9.18], [6.95, 7.1, 2.19], [5.46, 5.63, 4.74], [2.35, 7.56, 10.43], [8.96, 7.21, 5.13], [10.59, 6.93, 1.85], [3.91, 7.16, 2.45], [10.69, 4.92, 6.41], [0.42, 1.52, 1.48], [7.96, 5.07, 8.27], [10.09, 3.76, 3.37], [8.25, 1.78, 8.08], [7.75, 2.36, 0.6], [9.02, 9.63, 0.15], [5.03, 2.94, 7.36], [3.29, 0.02, 4.37], [5.71, 0.38, 9.62], [6.33, 10.32, 2.26], [3.05, 5.46, 7.39], [3.28, 10.46, 0.89], [3.25, 9.07, 7.58], [0.31, 9.8, 3.37], [2.4, 3.05, 4.73], [3.03, 2.46, 9.97]], "Lu": [[10.24, 1.3, 5.49], [5.01, 3.21, 2.48], [6.53, 10.17, 6.41], [5.07, 5.04, 10.62]], "O": [[3.67, 3.57, 0.8], [7.81, 8.41, 9.9], [0.03, 7.37, 6.3], [1.78, 0.1, 2.35], [7.13, 6.76, 4.36], [6.39, 6.0, 9.04], [10.24, 0.76, 3.14], [1.2, 3.41, 0.14], [3.96, 1.92, 4.0], [5.69, 7.0, 0.57], [1.79, 6.59, 2.81], [0.64, 6.84, 0.03], [3.28, 3.4, 6.5], [1.91, 0.92, 0.04], [5.22, 9.39, 8.29], [4.96, 5.28, 6.65], [8.7, 2.75, 4.35], [7.32, 0.03, 8.36], [1.13, 4.99, 8.13], [6.64, 1.68, 2.44], [10.25, 9.28, 9.22], [8.76, 5.94, 6.73], [10.41, 9.99, 5.27], [10.48, 7.82, 3.79], [8.72, 6.35, 1.93], [1.18, 2.92, 2.83], [1.74, 1.08, 5.06], [2.9, 8.51, 1.28], [4.14, 9.94, 5.97], [5.46, 8.41, 2.81], [1.3, 2.11, 8.74], [3.92, 4.11, 8.94], [10.09, 0.58, 7.69], [4.22, 1.43, 8.53], [0.06, 4.96, 1.93], [3.64, 7.05, 8.93], [9.9, 5.43, 4.52], [4.33, 10.62, 2.59], [8.14, 1.02, 6.1], [7.46, 0.27, 0.43], [10.26, 0.45, 0.01], [6.65, 2.19, 9.56], [4.42, 1.24, 0.23], [1.41, 9.86, 7.45], [6.68, 10.6, 4.23], [8.32, 8.69, 6.4], [3.25, 4.34, 3.36], [3.83, 6.84, 4.44], [5.38, 5.66, 2.63], [2.1, 9.09, 4.2], [9.15, 2.5, 9.78], [1.81, 5.28, 5.62], [5.66, 1.46, 6.24], [6.51, 3.88, 0.87], [9.47, 2.73, 1.63], [7.8, 8.95, 1.86], [9.72, 3.49, 7.48], [2.52, 9.54, 9.69], [3.27, 6.05, 0.71], [9.37, 5.17, 9.59], [0.33, 3.3, 5.19], [7.07, 3.46, 7.44], [5.98, 3.73, 4.44], [2.71, 7.42, 6.66], [5.25, 9.64, 0.14], [10.45, 9.01, 1.51]], "Zr": [[5.99, 7.96, 9.64], [2.04, 4.61, 1.73], [6.95, 1.87, 4.6]]}}, "density": {"method": "The volume that VASP's r²SCAN+rVV10 gave after the learned potential's quench.", "known_error": "It was 4% from the measured density (root mean square) in 45 oxide glasses and dense films.", "g_per_cm3": 9.0}, "thermal_conductivity": {"method": "Calculated by the harmonic theory of Allen and Feldman, in r²SCAN+rVV10 without spin, by our plane-wave PAW DFT code. That relaxed the cell's atoms again at its volume, to 0.003 eV/Å, and found its force constants by perturbation theory, at 500 eV and Γ. They were interpolated to 4×4×4 wavevectors, with the long-ranged forces of the Born charges. A mode's diffusivity sums its couplings to the others by the heat flux, and we gave that sum's delta function a Gaussian's standard deviation of 1.1 meV, which is four spacings of the lower half of the modes. The modes have Bose–Einstein statistics, and the structure is frozen at every temperature. Anharmonicity, the long free paths of sound waves, any electrons' heat and a film's interfaces are left out.", "known_error": "It usually reads low, and it failed its check on films. For about 55 bulk oxide glasses at room temperature, it gave a median 0.8 of the measured value, and 0.65 to 1.1 for eight in ten. About a quarter of those were measured as diffusivities, which we multiplied by our own heat capacities. For 19 oxide and nitride films the median was 0.8 too, but that range was 0.5 to 1.6, and it predicted the changes between one laboratory's films no better than assuming none. In–Zn and In–Ga–Zn oxides read 0.45 to 0.75, and no oxide of Hf or Zr could be checked. Other temperatures are nearly unchecked, and the cold values can be much lower still, as Si₃N₄'s was at 100 K.", "at_300_k_w_per_m_k": 0.777, "along_x_y_and_z_at_300_k_w_per_m_k": [0.793, 0.774, 0.766], "by_temperature_w_per_m_k": {"100 K": 0.38, "150 K": 0.525, "200 K": 0.637, "250 K": 0.719, "300 K": 0.777, "400 K": 0.85, "500 K": 0.891, "600 K": 0.915}}, "dielectric_response": {"method": "Perturbation theory in r²SCAN+rVV10 by our DFT code, on a shifted 2×2×2 mesh, with the ions' part from the harmonic modes at Γ. One soft mode can dominate that part in a cell.", "known_error": "These weren't themselves checked against measurements. In 356 oxide cells both constants were a median 2% above those of a method in VASP, whose static constant erred by about 25% against measured oxides. That one was 1.6 to 1.8 times too high for five of nine films with much La or Zr, and only 0.4 to 0.6 of the four highest measured constants, those of Nb₂O₅, SrTa₂O₆, LaLuO₃ and a bismuth borate.", "electronic_dielectric_constant": 4.29, "static_dielectric_constant": 18.2, "mean_born_charges_e": {"Hf": 4.93, "Lu": 3.83, "O": -2.48, "Zr": 5.05}}, "notes_on_the_results": {"remarks": ["3 of the 6 melts showed Bragg peaks at first, and ended amorphous only when cooled again, faster.", "One melt gave no relaxation. The relaxation stalled."]}, "run_times": ["r²SCAN+rVV10 relaxation, perturbation theory with a field and Allen–Feldman sums in our DFT code (100 atoms): 960 s on 16 vCPUs (AMD EPYC)."]}